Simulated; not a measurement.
{"formula": "SrMo6S8", "space_group": "R-3", "property": "dilute substitutional solute", "of": {"solute": "Cu"}, "method": {"name": "r²SCAN supercell, relaxed in a fixed cell and corrected for its strain", "program": "dft", "known_error": "In pure non-magnetic metals, plain r²SCAN missed 22 measured heats of solution by 0.13 eV on average and up to 0.5, 32 changes of volume by 0.6 Å³ and up to 3.8, with transition metals' the worst, and 18 bindings with a vacancy by 0.07 eV and up to 0.2, and all three heats at saturation were 0.3 to 0.7 eV too high; no compound was checked; no magnet was checked in this functional."}, "notes": ["One atom of Cu took the place of one of Sr or S or Mo in a ferromagnetic supercell of 60 atoms that repeats every 11.4 Å, and the atoms were relaxed in the fixed cell. Each of four unlike sites was calculated.", "An element's sites are numbered in the order in which the structure lists them."], "caution": "The crystal's structure or ground state is in some doubt; see the notes after the results.", "values": {"replaces": "Sr", "heat_of_solution_from_its_element_eV": 1.16, "chemical_potential_of_the_replaced_atom_for_that_heat_from_its_element_eV": -4.06, "heat_of_solution_at_saturation_eV": 1.16, "change_of_volume_Å3_per_solute_atom": -3.1}, "structure": {"cell": {"a": 9.314, "c": 11.624}, "sites": [["Sr", "3a", 0, 0, 0], ["Mo", "18f", 0.0134, 0.1704, 0.4053], ["S", "6c", 0, 0, 0.2467], ["S", "18f", 0.0115, 0.3768, 0.2517]], "relaxed_in": "r²SCAN", "starting_structure": "a measured one from the Crystallography Open Database"}, "ground_state": {"method": "r²SCAN", "program": "dft", "energy_above_hull_meV_per_atom": 0, "magnetic_order": "ferromagnetic", "kind_of_order_is_decided_in_this_method": false}, "notes_on_the_results": {"notes": ["Its heat of solution on Sr is 1.16 eV, counted from fcc Cu (space group Fm-3m). That is for the growth of the host that favours the solute most, with a chemical potential, counted from the element at 0 K, of −4.06 eV for Sr, in equilibrium with elemental Mo and solid MoS₂ from the Materials Project. The heat would be 1.58 eV on S1, 1.67 eV on Mo and 2.00 eV on S2, in the growth that favours each. So those differences needn't be site preferences. The Cu prefers the site of Sr to that of S1 by 0.51 eV where the host is grown poorest in Sr, the site of S1 to that of Sr by 0.26 eV where it is poorest in S, and the site of Sr to that of Mo by 0.03 eV where it is poorest in Mo. None of the compounds of Cu that were calculated would form first in that growth, so the heat at saturation is the same. The higher the heat at saturation, the less dissolves.", "With the Cu on Sr, relaxing moves the nearest atoms: 8 S by between 0.10 Å inwards and 0.09 Å outwards. The Cu ends 2.45 Å off the site, and as nearest neighbours has 4 S at 2.26 to 2.50 Å. By the cell's stress and the host's bulk modulus, each atom of Cu would shrink the crystal by 3.1 Å³, or 16% of a mean atom's volume. The Cu has next to no moment. It changes the crystal's net moment by −3.83 μB. The supercell loses most of its net moment, so a lone defect's effect on the moment may be very different.", "On S1 the Cu would change the volume by −3.0 Å³, ends 2.06 Å off the site, and has 3 S at 2.23 to 2.42 Å and 1 Mo at 2.61 Å. On Mo it would change the volume by −2.6 Å³, and has 5 S at 2.35 to 2.68 Å and 4 Mo at 2.75 to 2.91 Å. On S2 it would change the volume by −1.1 Å³, and has 4 Mo at 2.62 to 2.81 Å and 2 S at 3.09 to 3.13 Å.", "No site between the atoms was calculated. Each cell was relaxed again after the Cu had been pushed 0.3 Å off its place, so that no symmetry could hold it. That lowered the cell's energy by 1.10 eV for the lone Cu on Sr and 0.78 eV for the lone Cu on S1, and the results above are for those forms. A lower form may still have been missed. Zero-point motion and the entropy of vibrations are left out.", "The remaining notes are on the crystal's structure and ground state.", "The magnetic order is undecided, since a rougher run with opposed spins, which are slight within the atomic spheres, ended near or below parallel spins and wasn't followed up. DFT often gives a metal weak moments that the real one lacks, so this one's may not be real.", "The ground state's Fermi level lies about 0.4 eV below a gap of about 1.2 eV, with 2 holes between them for every 15 atoms."]}, "run_times": {"this_property": ["Choice of a supercell: 2 s on 16 vCPUs (AMD EPYC).", "r²SCAN single point, 27 runs: from 20 s (15 atoms, 500 k-points, spin-polarised) to 18 min (60 atoms, 5×5×5 k-mesh, spin-polarised) on 16 vCPUs (AMD EPYC), summing to 2.4 h.", "r²SCAN relaxation in a fixed cell, 20 runs (60 atoms, 3×3×3 k-mesh): from 43 s (spin-polarised, 4 steps) to 20 min (spin-polarised, 31 steps) on 16 vCPUs (AMD EPYC), summing to 2.4 h.", "Together these used 77 vCPU-hours.", "Its runs, timed or not, include those on the perfect crystal, but not any shared ones behind its elements' energies and its competing phases."]}}